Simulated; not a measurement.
{"formula": "Pd2RhSn", "space_group": "P4/mmm", "property": "Bader charges", "method": {"name": "r²SCAN, with Bader's analysis of the density", "program": "our DFT code", "known_error": "In our tests on over 100 crystals, our DFT code's and VASP's mean charges of an element differed by 0.01 e in the median, and by about 0.3 e at most, in perchlorates, where our DFT code's match a calculation with all the electrons."}, "notes": ["A Bader charge is not an oxidation state: in a salt it's usually smaller, and in an alloy it also counts how the atoms share the space.", "Our own script averages the atoms' charges, and gives any maximum of the density on a bond between two like atoms of a non-metal or metalloid to those atoms.", "Electrons between the atoms, as in an electride, count as an atom's unless the density has a maximum there.", "The values leave out spin–orbit coupling."], "values": {"mean_charges_e": {"Pd": -0.28, "Rh": -0.3, "Sn": 0.87}, "mean_basin_volumes_Å3": {"Pd": 15.8, "Rh": 16.2, "Sn": 15.0}}, "structure": {"cell": {"a": 3.923, "c": 4.081}, "sites": [["Pd", "2e", 0, 0.5, 0.5], ["Rh", "1a", 0, 0, 0], ["Sn", "1c", 0.5, 0.5, 0]], "relaxed_in": "r²SCAN", "starting_structure": "a calculated one from the Alexandria database"}, "ground_state": {"method": "r²SCAN", "program": "our DFT code", "energy_above_hull_meV_per_atom": 72, "magnetic_order": "none"}, "run_times": {"this_property": ["Our DFT code, r²SCAN single point with Bader charges (4 atoms, 3,168 k-points): 22 s on 4 vCPUs (AMD EPYC)."]}}